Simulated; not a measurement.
{"formula": "Cs2NaUOF5", "space_group": "I4mm", "property": "Bader charges", "method": {"name": "r²SCAN+U (U = 1 eV on uranium), with Bader's analysis of the density", "program": "our DFT code", "known_error": "In our tests on over 100 crystals, our DFT code's and VASP's mean charges of an element differed by 0.01 e in the median, and by about 0.3 e at most, in perchlorates, where our DFT code's match a calculation with all the electrons."}, "notes": ["A Bader charge is not an oxidation state: in a salt it's usually smaller, and in an alloy it also counts how the atoms share the space.", "Our own script averages the atoms' charges, and gives any maximum of the density on a bond between two like atoms of a non-metal or metalloid to those atoms.", "The values leave out spin–orbit coupling.", "The remaining notes are on the crystal's structure and ground state.", "The ground state's moments on uranium are the spins alone, without the orbital moments that spin–orbit coupling brings. The real moments on uranium, and their order, may be quite different, or they may vanish.", "In our tests on UO₂, CeO₂ and CeF₃, the gap in r²SCAN+U was about 1 to 3 eV too narrow (against the measured gaps in Chen and Kaltsoyannis, J. Phys. Chem. C 126, 11426, 2022; Lukens et al., Chemical Science, 2023; and Itoh et al., Journal of Luminescence, 2009).", "With spin–orbit coupling a gap in r²SCAN+U is usually too narrow, so it needn't be nearer the real one than the gap without.", "r²SCAN+U can choose the wrong magnetic order, or give one to a crystal that really has none."], "caution": "The crystal's structure or ground state is in some doubt; see the notes after the results.", "values": {"mean_charges_e": {"Cs": 0.9, "Na": 0.91, "U": 2.63, "O": -1.24, "F": -0.82}, "mean_basin_volumes_Å3": {"Cs": 33.5, "Na": 8.4, "U": 17.4, "O": 17.9, "F": 16.5}}, "structure": {"cell": {"a": 6.534, "c": 9.05}, "sites": [["Cs", "4b", 0, 0.5, 0], ["Na", "2a", 0, 0, 0.2371], ["U", "2a", 0, 0, 0.7597], ["O", "2a", 0, 0, 0.9755], ["F", "2a", 0, 0, 0.5102], ["F", "8c", 0.2481, 0.2481, 0.7476]], "relaxed_in": "r²SCAN+U (U = 1 eV on uranium)", "starting_structure": "a calculated one from the Alexandria database"}, "ground_state": {"method": "r²SCAN+U", "program": "our DFT code", "energy_above_hull_meV_per_atom": 43, "magnetic_order": "ferromagnetic", "kind_of_order_is_decided_in_this_method": false}, "notes_on_the_results": {"notes": ["The remaining notes are on the crystal's structure and ground state.", "The magnetic order is undecided, since the lowest states are too close to rank with confidence.", "An order of the f orbitals strains the crystal by up to 0.4% and shifts atoms by up to 0.03 Å, which is averaged out in the structure that is given."]}, "run_times": {"this_property": ["Our DFT code, r²SCAN+U single point with Bader charges (10 atoms, 192 k-points, spin-polarised): 42 s on 16 vCPUs (Intel Xeon)."]}}